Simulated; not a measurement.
{"formula": "Sr2SnO4", "space_group": "I4/mmm", "property": "point defect", "of": {"defect": "Cl on O's site", "site": ["O", "4e", 0, 0, 0.1633]}, "method": {"name": "r²SCAN supercell at one k-point, searched from several starting structures in PBEsol, corrected for its size, and set against HSE06's band edges", "program": "VASP 6.6.1, with our DFT code for the band edges and the permittivity, and pydefect 0.10.1 for the correction", "known_error": "Twenty donors' levels were 0.15 eV from measured ones on average, but the seven deeper than 0.1 eV were 0.4 off and the worst 1.4; formation energies were 0.5 eV off for Schottky and Frenkel pairs, nearly all in halides, and a like calculation of neutral oxygen vacancies was 0.8 eV off."}, "notes": ["Only the nearest neighbours are listed, so longer bonds may be left out.", "The remaining notes are on the crystal's structure and ground state.", "The gap in r²SCAN is typically 20 to 30% too narrow, by our tests."], "caution": "Some of these results are doubtful; see the notes after them.", "values": {"stable_charges": null, "transition_levels": null, "formation_energy_with_fermi_level_at_valence_band_top_eV": null, "formation_energy_with_fermi_level_in_mid_gap_eV": null}, "structure": {"cell": {"a": 4.057, "c": 12.622}, "sites": [["Sr", "4e", 0, 0, 0.3537], ["Sn", "2a", 0, 0, 0], ["O", "4c", 0, 0.5, 0], ["O", "4e", 0, 0, 0.1633]], "relaxed_in": "r²SCAN", "starting_structure": "a calculated one from the Materials Project"}, "ground_state": {"method": "r²SCAN", "program": "our DFT code", "energy_above_hull_meV_per_atom": 6, "magnetic_order": "none"}, "notes_on_the_results": {"notes": ["Charges from +1 to −1 were calculated, in a supercell of 63 atoms whose images lie 10.7 Å apart. There, at one mean-value k-point, away from Γ, VASP relaxed eight defect structures with PBEsol, and then, with r²SCAN, the best at each charge that the defect held. A relaxation stops, often at its first step in the second functional, once it is predicted to gain under 4 meV more in the first or 8 meV in the second, and that gain is counted. One that runs out of steps may have up to 50 meV left. The size correction (after Kumagai and Oba) uses a static permittivity of 12 to 28 by axis. Of two sites it is on the one that is lowest at a charge of +1, by 2.74 eV in PBEsol. Its other charges were started only there, and on another site its levels may differ.", "The band edges are HSE06's, by our DFT code, 4.5 eV apart. Aligned by the mean electrostatic potential, HSE06's valence-band top lies 0.77 eV below r²SCAN's, and its conduction-band bottom 0.14 eV above r²SCAN's, whose gap is 3.60 eV with the supercell's settings. These values leave out spin–orbit coupling, which hardly changes the ground state's gap. Unless it is said below, a deep level stays put while those edges move, so its depth changes by that edge's shift.", "The defect's levels aren't settled, since at a charge of −1 the whole cell rearranged. Started from the same rearrangement, the perfect supercell gains nothing that matters in PBEsol, so the rearrangement is the defect's own, and reaches too far for this cell.", "The study goes on without counting those runs of the defect, so none of the numbers below is settled. As the Fermi level rises through the gap, the defect's charge goes from +1 to 0. (+1/0) lies 4.28 eV above the valence-band top and 0.23 eV below the conduction-band bottom: its electron traps itself on a single Sn (one with 1 Cl and 5 O neighbours), though it is at the point of spreading. That comes from the closed shell's own orbital, counted from the band edge, which avoids the self-interaction that spreads such a carrier. This level moves with that edge, so HSE06's shift is no part of its depth. In our tests an electron that spreads this far over its neighbours came out up to 1 eV deeper than in HSE06, where that charge often wasn't stable.", "At a charge of +1, it has 1 Sn at 2.52 Å, 5 Sr at 2.58 to 3.02 Å and 4 O at 3.02 Å, where O had 1 Sn at 2.06 Å, 5 Sr at 2.40 to 2.88 Å and 4 O at 2.89 Å. At a charge of 0 the defect has the trapped electron. 31% of its orbital is on one Sn, with 6% on one O nearby. The Sn's 5 bonds to O, of 1.96 to 2.01 Å, lengthen by between 0.03 and 0.08 Å, and its bond to Cl, of 2.52 Å, lengthens by 0.08 Å.", "Formation energy, not settled: 1.06 eV with the Fermi level in mid-gap (−1.19 eV at the valence-band top and 3.09 eV at the conduction-band bottom), under the conditions of growth that favour the defect most, with chemical potentials, counted from the elements at 0 K, of −2.97 eV for Cl and −3.21 eV for O, in equilibrium with elemental Sn, solid Sr₃Sn₂O₇ from the Materials Project and solid Sr₄OCl₆ from the Materials Project. Where the energy is below zero, the defect would form until it had moved the Fermi level.", "At a charge of 0 the defect can capture a hole from the valence-band top, which frees 4.28 eV. Its luminescence isn't settled, since its levels aren't, so these numbers are only for information. The atoms then move, by 1.5 amu^½ Å in mass-weighted distance, and give 0.95 eV to phonons, so the emission peaks at 3.33 eV. Of that relaxation, 0.39 eV is the correction for the cell's size, mostly for the ions' polarisation beyond it. The motion and its forces are only those within the cell. By the forces that set off that motion, the phonons' mean energy is 81 meV, and so the Huang–Rhys factor is 12. That makes the band 0.65 eV wide at half its height in the cold, and 0.68 eV at 300 K. The two states' parabolas cross 2.9 eV up, which is the classical barrier to capture without light. Any error in HSE06's gap passes into these energies.", "At a charge of −1 at least one starting structure didn't settle, or rearranged the whole cell, and is left out.", "These further numbers aren't settled. A state at a charge of −1 isn't counted, since the whole cell rearranged. If it is counted, then by r²SCAN's own states, at +1 and −1, without the trapped one, (+1/−1) lies 0.27 eV below the conduction-band bottom.", "The remaining notes are on the crystal's structure and ground state.", "The crystal lies 6 meV per atom above another structure of this formula, one from the Materials Project in space group P4_2/ncm."]}, "run_times": {"this_property": ["Our DFT code, r²SCAN single point (7 atoms, 100 k-points): 3 s on 4 vCPUs (AMD EPYC).", "Our DFT code, HSE06 single point with band energies (7 atoms, 75 k-points, bands at 2 k-points): 16 s on 16 vCPUs (AMD EPYC).", "Our DFT code, r²SCAN single point with band energies (7 atoms, 243 k-points, bands at 4 k-points): 4 s on 4 vCPUs (AMD EPYC).", "Our DFT code, r²SCAN DFPT Γ-point phonons, permittivity and Born charges with their ground state (7 atoms, 100 k-points, further k-points of its own for the field's response): 16 s on 4 vCPUs (AMD EPYC).", "pydefect, finite-size charge corrections, 12 runs: 2 to 3 s each on 4 vCPUs (AMD EPYC), summing to 29 s.", "Its runs, timed or not, include those on the perfect crystal, and any on an element, but not those behind its hull of competing phases."]}}